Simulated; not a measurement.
{"formula": "Tl2BaTcBr8", "space_group": "P2/m", "property": "magnetic ground state among collinear orders", "method": {"name": "r²SCAN+rVV10", "program": "dft", "known_error": "On insulators without a U in our tests, it told rightly whether a magnet has a net moment or is an antiferromagnet in 124 of 135, missed measured ordered moments by 0.4 μB on average, and gave an order to 9 of 22 that really have none. Its competing phases and elements may have used any of our builds. Put on one zero, their energies agreed within 0.13 meV per atom in nine of ten, but about one magnetic run in fifty ended in another state."}, "notes": ["The moments are spins alone, and a site's is that within a sphere whose radius is about 0.4 of its atom's shortest bond. That holds only a third to three quarters of a 4d or 5d ion's spin.", "A label such as Br2 counts that element's sites, in the structure's order.", "The values with spin–orbit coupling rest on a further run, with no atom moved and the spins started along c. All the others leave it out.", "Without a U, the gap in r²SCAN+rVV10 of a compound with moments on an open d shell can be several times too narrow."], "caution": "Some of these results are doubtful; see the notes after them.", "structure": {"cell": {"a": 6.113, "b": 9.175, "c": 8.079, "beta": 113.28}, "sites": [["Tl", "2i", 0, 0.257, 0], ["Ba", "1c", 0, 0, 0.5], ["Tc", "1f", 0, 0.5, 0.5], ["Br", "2m", 0.3008, 0, 0.2483], ["Br", "2n", 0.2393, 0.5, 0.3145], ["Br", "4o", 0.2634, 0.3035, 0.7056]], "relaxed_in": "r²SCAN+rVV10", "starting_structure": "a calculated one from the Alexandria database"}, "values": {"magnetic_order": "antiferromagnetic", "kind_of_order_is_decided_in_this_method": true, "net_moment_μB_per_formula_unit": 0.0, "site_moments_μB": {"Tc": [2.07, -2.07], "Br2": [0.06, -0.06]}, "with_spin_orbit": {"sizes_of_spin_moments_μB": {"Tc": 2.06}}, "without_it_on_the_same_k_points": {"sizes_of_spin_moments_μB": {"Tc": 2.07}}, "list_of_orders": [{"order": "the ground state's order (spins opposed in all of the Tc–Tc pairs at 6.11 Å, none at 7.99 Å and all at 9.19 Å)", "energy_meV_per_magnetic_atom": -19.6}, {"order": "spins opposed in all of the Tc–Tc pairs at 6.11 Å, none at 7.99 Å and none at 9.19 Å", "energy_meV_per_magnetic_atom": -18.7}, {"order": "spins opposed in none of the Tc–Tc pairs at 6.11 Å, all at 7.99 Å and all at 9.19 Å", "energy_meV_per_magnetic_atom": -12.1}, {"order": "spins opposed in none of the Tc–Tc pairs at 6.11 Å, all at 7.99 Å and none at 9.19 Å", "energy_meV_per_magnetic_atom": -11.6}, {"order": "parallel spins", "energy_meV_per_magnetic_atom": 0}]}, "ground_state": {"method": "r²SCAN+rVV10", "program": "dft", "energy_above_hull_meV_per_atom": 116}, "notes_on_the_results": {"notes": ["By their coarse meshes of k-points, the list's energies can be several meV off.", "Spins are opposed in all of the Tc–Tc pairs at 6.11 Å and in none at 7.97 Å. The spins form alternating (1 1 −1) layers, 4.8 Å apart. With its spins parallel, the net moment is 3.00 μB per formula unit, which counts the spin outside the spheres too.", "This is the lowest state found from 13 collinear starts. The list's distances and energies, per Tc, are from rougher runs with fewer k-points, on the structure relaxed from parallel spins. With the two compared states relaxed and with the full k-points, this state lies 20 meV per Tc below parallel spins. The list leaves out further states, from −9.5 up."]}}